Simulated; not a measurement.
{"formula": "CsPbI3", "space_group": "Pnma", "property": "relaxed structure and ground state", "method": {"name": "r²SCAN+D4", "program": "dft", "in_general": "The crystal is relaxed with density functional theory in a plane-wave PAW code, using r²SCAN+D4, with spin. That is r²SCAN, a meta-GGA functional, with the D4 correction for dispersion forces. DFT starts from a learned potential's guess (PET-MAD or PET-OMat) where that lies near the starting structure, and from the starting structure too where the guess goes far. A few collinear magnetic orders are tried wherever a moment survives, and the relaxation keeps the starting symmetry unless such an order lowers it. All this is at 0 K, for perfectly ordered crystals, without zero-point energy, spin–orbit coupling or a Hubbard U. D4 adds an attraction between pairs of atoms, whose strength goes by their elements, their numbers of neighbours and their estimated charges, and a term for triples. For many elements the pairs' strength can change abruptly with the number of neighbours, which put steps of up to 40 meV per atom in the energies of their measured crystals as we scaled the cells. Such steps turned up with Be, Na, Mg, K, Ca, Cr, Mn, Fe, Co, Ni, Rb, Sr, Tc, Ru, Pd, In, Sn, Cs, Ba, Eu, Re, Os, Tl and Pb, though seldom with some of them. Smaller ones, of up to about 7 meV per atom, also turned up with some of the other elements, most often Mo and W.", "caveats": ["Spin–orbit coupling, which is left out, may narrow this gap. In our tests on 186 insulators with lead, pooled over methods from PBE and r²SCAN to hybrids and G₀W₀, it took 0.3 eV off the gap in the median, and up to 1.4.", "Two forms have this group. This is the black perovskite, and the yellow form is calculated apart."]}, "notes": ["The dispersion term of r²SCAN+D4 can change abruptly with an atom's number of neighbours. As we scaled measured crystals' cells, this put steps of up to 5 meV per atom in the energies of some with Cs, and of up to 13 meV per atom in the energies of some with Pb. We didn't check this crystal or its elements' references for such a step. One could make its cell and energy wrong."], "structure": {"cell": {"a": 9.047, "b": 12.504, "c": 8.456}, "sites": [["Cs", "4c", 0.0826, 0.25, 0.4683], ["Pb", "4a", 0, 0, 0], ["I", "4c", 0.4954, 0.25, 0.5817], ["I", "8d", 0.194, 0.5394, 0.6866]], "relaxed_in": "r²SCAN+D4", "starting_structure": "a measured one from the Crystallography Open Database", "before_relaxation": {"space_group": "Pnma", "cell": {"a": 8.864, "b": 12.484, "c": 8.578}, "sites": [["Cs", "4c", 0.0616, 0.25, 0.4799], ["Pb", "4a", 0, 0, 0], ["I", "4c", 0.497, 0.25, 0.5646], ["I", "8d", 0.1987, 0.5327, 0.6955]]}}, "values": {"volume_Å3_per_atom": 47.83, "density_g_per_cm3": 5.0, "formation_energy_eV_per_atom": -1.182, "band_gap_eV": 2.09, "least_direct_gap_eV": 2.09, "magnetic_order": "none"}, "measured": ["Measured at 295 K: a = 8.864 Å, b = 12.484 Å and c = 8.578 Å (Straus et al., Journal of the American Chemical Society, 2019; COD 4127359). The relaxed volume is 0.8% larger. In the measured cell, the relaxed fractional coordinates put every atom within 0.22 Å of its measured place."], "notes_on_the_results": {"notes": ["Relaxed CsPbI₃: space group Pnma, 20 atoms in the primitive cell, 47.83 Å³ per atom, 5.00 g/cm³", "Neighbours: Cs has 9 I (8 at 3.86 to 4.19 and 1 at 4.72 Å) [1 more I at 5.40 Å]. Pb has 6 I (2 at 3.20 and 4 at 3.22 Å) [PbI₆ octahedron]. I1 has 2 Pb at 3.20 Å (155° apart) and 3 Cs (1 at 3.86, 1 at 3.89 and 1 at 4.72 Å). I2 has 2 Pb at 3.22 Å (148° apart) and 3 Cs (1 at 3.86, 1 at 4.09 and 1 at 4.19 Å).", "DFT ends in this structure both from the starting structure and from a learned potential's guess.", "Formation energy: −1.182 eV per atom, from bcc Cs (space group Im-3m), fcc Pb (space group Fm-3m) and solid I₂ (space group Cmce).", "Magnetism: no moments survive from a start with parallel spins.", "Band gap (r²SCAN+D4): 2.09 eV, direct, at Γ. Spin–orbit coupling, which is left out, may narrow this gap. In our tests on 186 insulators with lead, pooled over methods from PBE and r²SCAN to hybrids and G₀W₀, it took 0.3 eV off the gap in the median, and up to 1.4."]}, "run_times": {"this_calculation": ["r²SCAN+D4 single point, 2 runs (20 atoms, spin-polarised): 2.0 min (12 k-points) and 2.5 min (18 k-points) on 4 vCPUs (Intel Xeon).", "r²SCAN+D4 relaxation, 2 runs (20 atoms): 18 s (54 k-points, 3 steps) and 22 s (12 k-points, 5 steps) on 16 vCPUs (AMD EPYC).", "r²SCAN+D4 relaxation (20 atoms, 8 k-points, 5 steps): 85 s on 4 vCPUs (Intel Xeon).", "r²SCAN+D4 single point with band energies (20 atoms, 18 k-points, bands at 47 k-points): 29 s on 16 vCPUs (Intel Xeon).", "r²SCAN+D4 single point with band energies (20 atoms, 18 k-points, bands at 4 k-points): 44 s on 4 vCPUs (Intel Xeon).", "Together these used 45 vCPU-minutes."]}}